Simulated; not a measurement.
{"formula": "CoGeRuO6", "space_group": "P-31c", "property": "Mössbauer parameters", "of": {"nucleus": "99Ru"}, "method": {"name": "r²SCAN", "program": "dft", "known_error": "In our tests its isomer shifts missed 11 measured ones by 0.06 mm/s on average, of a range of 1.9."}, "notes": ["The parameters are for atoms at rest. Velocities are for the γ ray of 89.4 keV. They are calculated without the U, on the structure and in the magnetic order that r²SCAN+U gave. The coupling is eQVzz, for the excited level's tabulated quadrupole moment Q of +231 mb (Stone, IAEA, INDC(NDS)-0833, 2021).", "The hyperfine field rests on the calculated magnetic order, leaves out its orbital and dipolar parts, which can be as large, and isn't given as a value. In our tests on two oxides, with parallel spins, it was 0.9 and 2.9 times the measured one.", "The isomer shift is against Ru metal, from the density at the nucleus by a straight line that is fitted to the measured shifts of 11 sites. Four of those are complex ions, which we calculated in salts of our own choice. We haven't compared this nucleus's calculated couplings with measured ones.", "The gradients are those of the magnetic state, whose order, uneven filling of the orbitals or slight distortion can give a site a gradient or an asymmetry that the structure's symmetry forbids.", "The gradient at Ru depends on how its open d shell is filled, which spin–orbit coupling, left out here, can change. In our tests on four salts of Fe with nearly degenerate d orbitals, the splittings were mostly 1.6 to 3 times too large.", "The remaining notes are on the crystal's structure and ground state.", "r²SCAN+U can choose the wrong magnetic order, or give one to a crystal that really has none."], "caution": "The crystal's structure or ground state is in some doubt; see the notes after the results.", "values": {"sites": {"Ru": {"isomer_shift_mm_per_s": 0.18, "quadrupole_coupling_mm_per_s": 0.36, "Vzz_1e21_V_per_m2": 4.61, "asymmetry": 0, "Vzz_axis": "along c", "contact_hyperfine_field_T": null}}}, "structure": {"cell": {"a": 4.956, "c": 8.634}, "sites": [["Co", "2b", 0, 0, 0], ["Ge", "2c", "1/3", "2/3", 0.25], ["Ru", "2d", "2/3", "1/3", 0.25], ["O", "12i", 0.0054, 0.3557, 0.1315]], "relaxed_in": "r²SCAN+U (U = 2.3 eV on Co)", "starting_structure": "a calculated one from the Alexandria database"}, "ground_state": {"method": "r²SCAN+U", "program": "dft", "energy_above_hull_meV_per_atom": 99, "magnetic_order": "ferrimagnetic"}, "notes_on_the_results": {"notes": ["At Ru the calculation gives a contact hyperfine field of +39.5 T, counted as positive along the crystal's net spin moment.", "By Löwdin's projections, Ru's d orbitals hold 5.93 electrons, and dxy + dx²−y² − (dxz + dyz)/2 − dz² is +0.01, with z along the axis of Vzz. These counts move charge from anions to cations, so they compare only between sites with like neighbours, and to about 0.03 electron. A positive imbalance makes Vzz more positive, but uneven p orbitals, which aren't counted, often outweigh it.", "The remaining notes are on the crystal's structure and ground state.", "The Co and Ru ions lie on a symmetry axis and, by a rough count from the net moment, may have their d level partly filled, and no run started from a Jahn–Teller distortion that alternates from ion to ion. So r²SCAN+U could have missed a gap that needs such a distortion, or an order of the orbitals or charges.", "The electrons with a U may settle in several states, and this is the lowest that a search found in this cell.", "The crystal comes out as a metal with its U, which suits insulators: a U favours moments, and an order of charges or orbitals that would open a gap can be missed.", "The ground state leaves out spin–orbit coupling, which is strong on Ru, and can change or remove the moments, and with them the order and any gap."]}, "run_times": {"this_property": ["r²SCAN single point (18 atoms, 75 k-points, spin-polarised): 26 s on 4 vCPUs (AMD EPYC).", "r²SCAN single point, 2 runs (18 atoms, 600 k-points, spin-polarised): 33 to 43 s each on 16 vCPUs (AMD EPYC).", "r²SCAN single point with electric field gradients, 2 runs (18 atoms, spin-polarised): 37 s (600 k-points) and 67 s (1,296 k-points) on 16 vCPUs (AMD EPYC).", "Together these used 50 vCPU-minutes."]}}